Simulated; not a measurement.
{"formula": "C7H8O2S", "space_group": "P2_1/c", "property": "vacancy", "of": {"defect": "S vacancy", "charge": 0}, "method": {"name": "r²SCAN+rVV10 supercell, relaxed in a fixed cell", "program": "dft", "known_error": "In 25 pure metals the vacancy's energy was 0.3 eV from the measured one on average and up to 1.1 eV off, and five vacancies other than O's in compounds with a gap were 0.2 to 1.1 eV too low; no alloy or metallic compound was checked, and of magnetic compounds only two oxides, whose O vacancies were 0.3 and 0.9 eV too high."}, "notes": ["Only the neutral defect was calculated, though in a crystal with a gap a charged one may cost less.", "The remaining notes are on the crystal's structure and ground state.", "In a crystal of molecules, the gap in r²SCAN+rVV10 was typically 35 to 45% narrower than by G₀W₀ in our tests."], "values": {"formation_energy_with_its_atom_put_in_its_element_eV": null, "element_as": null, "change_of_net_moment_muB": null}, "structure": {"cell": {"a": 7.989, "b": 8.964, "c": 10.316, "beta": 111.83}, "sites": [["C", "4e", 0.0305, 0.238, 0.1234], ["C", "4e", 0.291, 0.6344, 0.7587], ["C", "4e", 0.3089, 0.7489, 0.8543], ["C", "4e", 0.3822, 0.1838, 0.5196], ["C", "4e", 0.3981, 0.069, 0.614], ["C", "4e", 0.4388, 0.5441, 0.7756], ["C", "4e", 0.4706, 0.7255, 0.4654], ["H", "4e", 0.0783, 0.1697, 0.6965], ["H", "4e", 0.0345, 0.72, 0.9828], ["H", "4e", 0.1401, 0.1625, 0.1292], ["H", "4e", 0.1642, 0.6168, 0.6721], ["H", "4e", 0.2546, 0.2031, 0.4349], ["H", "4e", 0.2824, -0.0011, 0.6017], ["H", "4e", 0.427, 0.0451, 0.2017], ["H", "4e", 0.4816, 0.6348, 0.5373], ["O", "4e", 0.04, 0.599, 0.1815], ["O", "4e", 0.1842, 0.5066, 0.4249], ["S", "4e", 0.1234, 0.6317, 0.3296]], "relaxed_in": "r²SCAN+rVV10", "starting_structure": "a measured one from the Crystallography Open Database"}, "ground_state": {"method": "r²SCAN+rVV10", "program": "dft", "energy_above_hull_meV_per_atom": 194, "magnetic_order": "none"}, "notes_on_the_results": {"notes": ["Its energy isn't settled. Of the 85 atoms over 5.1 Å away, it moves 1 by more than the 0.5 Å that is allowed. The largest such move is H's 0.84 Å, so the supercell may be too small for it, or the crystal unstable. In a supercell of 144 atoms that repeats every 10.4 Å, the calculation gave 0.83 eV for the vacancy, against orthorhombic S₈ (space group Fddd). A lone vacancy's energy in this crystal may be very different, so nothing here counts as a value. A learned potential (PET-OMat) gave DFT its first guess. A further starting structure for DFT had a new bond between two of the vacancy's anions. That gave no clearly lower form.", "The remaining notes are on the crystal's structure and ground state.", "Its volume ends 8% smaller than in the measured structure from which it began. The calculation leaves out thermal and zero-point expansion."]}, "run_times": {"this_property": ["Choice of a supercell: 1 s on 16 vCPUs (Intel Xeon).", "The learned potential PET-OMat, relaxations of a supercell with a vacancy (143 atoms, 1 defect position): 10 min on 16 vCPUs (AMD EPYC).", "r²SCAN+rVV10 relaxation in a fixed cell, 5 runs (9 k-points): from 41 s (144 atoms, 8 steps) to 2.2 min (143 atoms, 18 steps) on 16 vCPUs, summing to 7.7 min.", "r²SCAN+rVV10 single point, 12 runs: from 9 s (72 atoms, 18 k-points) to 92 s (143 atoms, 9 k-points, spin-polarised) on 16 vCPUs, summing to 7.8 min.", "Together these used 6.9 vCPU-hours.", "Its runs, timed or not, include those on the perfect crystal, but not any shared ones behind its element's energy."]}}